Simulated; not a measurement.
{"formula": "NaTlUCl6", "space_group": "P-31c", "property": "relaxed structure and formation energy", "method": {"name": "r²SCAN+U (U = 1 eV on uranium)", "program": "dft", "known_error": "On oxides and halides of Ce and uranium in our tests, it missed measured formation enthalpies by 0.04 eV per atom on average."}, "notes": ["A learned potential took the relaxation's first steps, and DFT finished it. No distortion of lower symmetry was looked for, except any that an order of spins or orbitals brings, so the crystal may be unstable against one.", "The values with spin–orbit coupling rest on a further run, with no atom moved and the spins started along c. All the others leave it out.", "The hull is built from a list of measured and predicted phases of these elements, in the same method. Most of those were relaxed by a learned potential and then loosely by DFT, which in a few left the potential's cell as it was.", "The energies of the metals with a U, and of O₂, F₂ and Cl₂, each have a shift that is fitted to measured formation enthalpies.", "The formation energy is relative to bcc Na, hcp Tl, uranium's fitted energy and Cl₂'s fitted energy.", "Our list of phases has no other structure of this formula, so none was compared.", "The moments on uranium are the spins alone, without the orbital moment, which opposes the spin and is usually as large or larger. The real moments on uranium, and their order, may be quite different, or they may vanish.", "Uranium has no stable isotope, so this crystal is radioactive.", "The formation energy isn't corrected for spin–orbit coupling.", "In our tests on UO₂, CeO₂ and CeF₃, the gap in r²SCAN+U was about 1 to 3 eV too narrow (against the measured gaps in Chen and Kaltsoyannis, J. Phys. Chem. C 126, 11426, 2022; Lukens et al., Chemical Science, 2023; and Itoh et al., Journal of Luminescence, 2009).", "With spin–orbit coupling a gap in r²SCAN+U is usually too narrow, so it needn't be nearer the real one than the gap without.", "r²SCAN+U can choose the wrong magnetic order, or give one to a crystal that really has none."], "caution": "Some of these results are doubtful; see the notes after them.", "values": {"formation_energy_eV_per_atom": -1.913, "energy_above_hull_meV_per_atom": 3, "band_gap_eV": 1.84, "gap_is_direct": false, "least_direct_gap_eV": 1.9, "density_g_per_cm3": 3.8, "volume_Å3_per_atom": 32.93, "magnetic_order": "ferromagnetic", "kind_of_order_is_decided_in_this_method": false, "net_moment_μB_per_formula_unit": 2.0, "band_gap_with_spin_orbit_eV": 1.47, "dimensions_of_bonding": 3, "is_polar": false, "nearest_neighbours_Å": {"U–Cl": 2.64, "Na–Cl": 2.81, "Tl–Cl": 3.21}, "neighbours": {"Na": "6 Cl at 2.81 Å [NaCl₆ octahedron, angles 79 to 95°]", "Tl": "6 Cl at 3.21 Å [TlCl₆ octahedron]", "U": "6 Cl at 2.64 Å [UCl₆ octahedron, angles 85 to 95°]", "Cl": "1 U at 2.64 Å, 1 Na at 2.81 Å and 1 Tl at 3.21 Å"}, "lowest_mixture_of_other_formulas": [{"formula": "Na2UCl6", "space_group": "P-3m1", "share_of_atoms": 0.5, "formation_energy_eV_per_atom": -2.099, "structure_is_from": "the Materials Project"}, {"formula": "Tl2UCl6", "space_group": "P2_1/c", "share_of_atoms": 0.5, "formation_energy_eV_per_atom": -1.733, "structure_is_from": "Alexandria"}], "energy_above_that_mixture_meV_per_atom": 3}, "structure": {"cell": {"a": 7.1, "c": 13.579}, "sites": [["Na", "2c", "1/3", "2/3", 0.25], ["Tl", "2b", 0, 0, 0], ["U", "2d", "2/3", "1/3", 0.25], ["Cl", "12i", 0.0177, 0.377, 0.6374]], "relaxed_in": "r²SCAN+U (U = 1 eV on uranium)", "before_relaxation": {"source": "a calculated one from the Alexandria database", "space_group": "P-31c", "cell": {"a": 7.189, "c": 13.788}, "sites": [["Na", "2c", "1/3", "2/3", 0.25], ["Tl", "2b", 0, 0, 0], ["U", "2d", "2/3", "1/3", 0.25], ["Cl", "12i", 0.0232, 0.3782, 0.6399]]}}, "notes_on_the_results": {"notes": ["Through its 6 Cl, Na shares edges with 3 U, and corners with 6 Tl. Through its 6 Cl, Tl shares corners with 6 Na and 6 U. Through its 6 Cl, U shares edges with 3 Na, and corners with 6 Tl.", "The magnetic order is undecided, since the lowest states are too close to rank with confidence. The spins lie 7.1 Å or more apart and hardly couple, so they would be paramagnetic at all but the lowest temperatures.", "The gap depends on the order: in r²SCAN+U and on the same k-points, another state, with opposed spins and no net moment, has a gap that is 0.06 eV wider.", "Occupations of the f shells' natural orbitals, out of 1 for each spin, with U = 1 eV on uranium: U, majority 1.00 × 2, 0.14 × 2, 0.07, 0.04 × 2 and minority 0.09 × 3, 0.04 × 2, 0.03, 0.00. These 5f orbitals are found without spin–orbit coupling, which would mix them, so the real states are combinations of them.", "The electrons with a U may settle in several states, and this is the lowest that a search found in this cell.", "The band gap is indirect, from A to a point near k = (0.5, −0.22, 0.11). Both edges of the gap belong to the majority spin. The least direct gap within one spin lies at M. Here k is in the reciprocal axes of the conventional cell."]}, "run_times": {"relaxation_and_ground_state": ["The learned potential PET-OMat, first guess at the structure, which DFT may not use (18 atoms): 11 s on 4 vCPUs (AMD EPYC).", "r²SCAN+U single point, 8 runs (18 atoms): from 16 s (12 k-points, light settings) to 83 s (32 k-points, spin-polarised, light settings) on 4 vCPUs (Intel Xeon), summing to 7.5 min.", "r²SCAN+U single point, 4 runs (36 atoms, spin-polarised, light settings): from 17 s (9 k-points) to 43 s (16 k-points) on 16 vCPUs (Intel Xeon), summing to 1.8 min.", "r²SCAN+U search for the lowest filling of the orbitals, 2 runs (18 atoms, 2×2×2 k-mesh, spin-polarised, light settings): 31 to 35 s each on 4 vCPUs (Intel Xeon).", "r²SCAN+U relaxation, 3 runs (18 atoms, spin-polarised): from 53 s (75 k-points, 2 steps) to 2.0 min (32 k-points, 9 steps) on 16 vCPUs (Intel Xeon), summing to 4.7 min.", "r²SCAN+U single point with band energies, 3 runs (18 atoms, spin-polarised): from 25 s (12 k-points, bands at 13 k-points) to 64 s (75 k-points, bands at 49 k-points) on 16 vCPUs (Intel Xeon), summing to 2.2 min.", "r²SCAN+U+SOC single point with band energies, 2 runs (18 atoms, 12 k-points): 2.2 min (bands at 13 k-points) and 15 min (with a search for the band edges over many further k-points) on 16 vCPUs (Intel Xeon).", "Together these used 7.4 vCPU-hours."]}}